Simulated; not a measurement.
{"formula": "DyTa7O19", "space_group": "P-6c2", "property": "relaxed structure and formation energy", "method": {"name": "r²SCAN", "program": "our DFT code", "known_error": "On compounds of trivalent lanthanides with 4f in the core in our tests, it missed measured volumes by 1.5% and five formation enthalpies by 0.1 eV per atom on average. Its competing phases and elements may have used any of our builds. Put on one zero, their energies agreed within 0.13 meV per atom in nine of ten, but about one magnetic run in fifty ended in another state."}, "notes": ["A learned potential took the relaxation's first steps, and DFT finished it. No distortion of lower symmetry was looked for, except any that an order of spins or orbitals brings, so the crystal may be unstable against one.", "The values with spin–orbit coupling rest on a further run, with no atom moved. All the others leave it out. In our tests on six compounds, our DFT code and VASP differed by 0.01 eV per atom on average in the coupling's effect on the formation energy.", "The hull is built from a list of measured and predicted phases of these elements, in the same method. Most of those were relaxed by a learned potential and then loosely by DFT, which in a few left the potential's cell as it was.", "A label such as Ta1 counts that element's sites, in the structure's order.", "The formation energy is relative to hcp Dy (taken without spin, though weak 5d moments would lower that metal by about 20 meV per atom in r²SCAN with 4f frozen), bcc Ta and O₂ molecules.", "Our list of phases has no other structure of this formula, so none was compared.", "Dy is calculated as trivalent, with its 4f electrons held in the core, so their moment and levels are left out. Its PAW file is pslibrary's, regenerated with an added f projector that was set by agreement with VASP.", "Holding 4f in the core leaves false steps in formation energy from one lanthanide to the next. In our tests against measurement, and relative to La₂O₃, the sesquioxides in plain r²SCAN are bound too weakly by 0.4 eV for each Pr, 0.25 for Nd and 0.1 for Sm, and too strongly by up to 0.1 for Tb to Er and 0.2 for Tm. Gd's and Lu's, with 4f in the valence, are 0.15 and 0.2 too weak on that scale. The steps are smaller in alloys. The energy above the hull mostly cancels these steps. A frozen 4f shell overstates the lanthanides' contraction. In our r²SCAN tests against measured cells, insulators' volumes were typically 2% too large with Pr or Nd and 1 to 2% too small with Dy to Tm, against 0.5% too large with Y, La or Lu.", "The gap in r²SCAN is usually too narrow, but the 4f levels that are left out, above all Pr's and Tb's, can really lie inside a wide gap, and make the real one narrower still.", "With spin–orbit coupling a gap in r²SCAN is usually too narrow, so it needn't be nearer the real one than the gap without.", "Its values with spin–orbit coupling are our DFT code's without it, plus the changes that VASP finds in r²SCAN, since our DFT code can't add it with our PAW files that hold 4f electrons in the core."], "values": {"formation_energy_eV_per_atom": -3.204, "energy_above_hull_meV_per_atom": 0, "band_gap_eV": 3.8, "gap_is_direct": true, "least_direct_gap_eV": 3.8, "density_g_per_cm3": 8.67, "volume_Å3_per_atom": 12.3, "magnetic_order_without_4f_moments": "none", "formation_energy_with_spin_orbit_eV_per_atom": -3.18, "band_gap_with_spin_orbit_eV": 3.6, "least_direct_gap_with_spin_orbit_eV": 3.67, "dimensions_of_bonding": 3, "is_polar": false, "nearest_neighbours_Å": {"Ta–O": 1.91, "Dy–O": 2.38}, "neighbours": {"Dy": "8 O (6 at 2.38 and 2 at 2.60 Å)", "Ta1": "6 O at 1.99 Å [TaO₆ octahedron, angles 78 to 101°]", "Ta2": "7 O (6 at 1.91 to 2.05 and 1 at 2.44 Å) [TaO₇ pentagonal bipyramid]", "O1": "3 Ta at 2.05 Å and 1 Dy at 2.60 Å", "O2": "3 Ta at 2.00 Å", "O3": "2 Ta at 1.91 Å (159° apart)", "O4": "2 Ta at 1.99 and 2.02 Å (133° apart) and 1 Dy at 2.38 Å", "O5": "3 Ta (2 at 1.98 and 1 at 2.44 Å, the nearest two 156° apart)"}, "shortest_distances_of_other_pairs_Å": {"Ta–Ta": 3.45, "Dy–Ta": 3.59}, "lowest_mixture_of_other_formulas": [{"formula": "Ta2O5", "space_group": "C2/c", "share_of_atoms": 0.518, "formation_energy_eV_per_atom": -3.09, "structure_is_by_analogy": true}, {"formula": "DyTa3O9", "space_group": "P2_1/m", "share_of_atoms": 0.481, "formation_energy_eV_per_atom": -3.322, "structure_is_by_analogy": true}], "energy_above_that_mixture_meV_per_atom": -3}, "structure": {"cell": {"a": 6.21, "c": 19.89}, "sites": [["Dy", "2a", 0, 0, 0], ["Ta", "2c", "1/3", "2/3", 0], ["Ta", "12l", 0.0268, 0.3333, 0.1557], ["O", "4g", 0, 0, 0.1309], ["O", "4h", "1/3", "2/3", 0.1663], ["O", "6k", 0.0448, 0.2897, 0.25], ["O", "12l", 0.0963, 0.3776, 0.0558], ["O", "12l", 0.4204, 0.0869, 0.6533]], "relaxed_in": "r²SCAN", "before_relaxation": {"source": "a calculated one from the Materials Project", "space_group": "P-6c2", "cell": {"a": 6.27, "c": 20.076}, "sites": [["Dy", "2a", 0, 0, 0], ["Ta", "2c", "1/3", "2/3", 0], ["Ta", "12l", 0.0261, 0.3336, 0.1555], ["O", "4g", 0, 0, 0.1313], ["O", "4h", "1/3", "2/3", 0.1658], ["O", "6k", 0.0433, 0.292, 0.25], ["O", "12l", 0.0967, 0.3773, 0.0557], ["O", "12l", 0.4214, 0.0879, 0.653]]}}, "notes_on_the_results": {"notes": ["Through its 8 O, Dy shares edges with 9 Ta. Through its 6 O, Ta1 shares edges with 3 Dy, and corners with 6 Ta (Ta–O–Ta 133°). Through its 7 O, Ta2 shares edges with 1 Dy and 4 Ta, and corners with 4 Ta.", "The relaxed crystal is itself among the listed phases, one from the Materials Project, and the Materials Project or the COD lists a sample in its space group.", "No moments survive from a start with parallel spins.", "The band gap is direct, at K.", "In VASP's r²SCAN, the gap with spin–orbit coupling is 3.60 eV, against 3.79 eV without it. Its band edges weren't searched for again with spin–orbit coupling, so its gap with that may be too wide."]}, "run_times": {"relaxation_and_ground_state": ["The learned potential PET-OMat, first guess at the structure, which DFT may not use (54 atoms): 9 s on 4 vCPUs (Intel Xeon).", "Our DFT code, r²SCAN single point, 2 runs (54 atoms): 65 s (72 k-points) and 6.2 min (32 k-points, spin-polarised) on 4 vCPUs.", "Our DFT code, r²SCAN relaxation (54 atoms, 32 k-points, 5 steps): 47 s on 4 vCPUs (Intel Xeon 6975P-C).", "Our DFT code, r²SCAN single point with band energies, 2 runs (54 atoms, 32 k-points): 65 s (bands at 20 k-points) and 1.9 min (bands at 41 k-points) on 4 vCPUs (Intel Xeon 6975P-C)."]}}